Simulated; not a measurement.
{"formula": "KAuCO3", "space_group": "Ibca", "property": "Mössbauer parameters", "of": {"nucleus": "197Au"}, "method": {"name": "r²SCAN", "program": "dft", "known_error": "Those of linear gold(I) were 11 to 38% too small, and those of square-planar gold(III) up to 1.9 mm/s off, most of all where the measured one is near zero."}, "notes": ["Spin–orbit coupling is left out, which can move the gradients at and beside Au. In our tests it moved some heavy elements' by next to nothing, and Bi's in Bi₂Se₃ by over half.", "The remaining notes are on the crystal's structure and ground state.", "In our tests on compounds of Rh, Ir, Pd, Pt or Au with oxygen or a halogen, the gap in r²SCAN was typically 30 to 50% narrower than HSE06's, which may itself be too wide."], "structure": {"cell": {"a": 5.695, "b": 5.96, "c": 20.456}, "sites": [["K", "8e", 0, 0.25, 0.1801], ["Au", "8d", 0.25, 0.1434, 0], ["C", "8e", 0, 0.25, 0.3731], ["O", "8e", 0, 0.25, 0.3109], ["O", "16f", 0.1529, 0.1258, 0.9029]], "relaxed_in": "r²SCAN", "starting_structure": "a guess, made by putting other elements into another crystal's structure, and relaxing or resizing it with learned potentials"}, "values": {"sites": {"Au": {"isomer_shift_mm_per_s": null, "quadrupole_splitting_mm_per_s": -2.3, "Vzz_1e21_V_per_m2": -21.0, "asymmetry": 0.44, "Vzz_axis": "towards a neighbouring O"}}}, "ground_state": {"method": "r²SCAN", "program": "dft", "energy_above_hull_meV_per_atom": 0, "magnetic_order": "none"}, "notes_on_the_results": {"notes": ["The parameters are for atoms at rest. Velocities are for the γ ray of 77.3 keV. The splitting has the sign of eQVzz, for the ground level's tabulated quadrupole moment Q of +547 mb (Stone, IAEA, INDC(NDS)-0833, 2021).", "At Au the isomer shift comes out as −0.80 mm/s.", "By Löwdin's projections in the DFT code, Au's d orbitals hold 9.60 electrons, and dxy + dx²−y² − (dxz + dyz)/2 − dz² is +0.33, with z along the axis of Vzz. These counts move charge from anions to cations, so they compare only between sites with like neighbours, and to about 0.03 electron. A positive imbalance makes Vzz more positive, but uneven p orbitals, which aren't counted, often outweigh it.", "The isomer shift is against a source in Pt, from the density at the nucleus by a straight line that is fitted to the measured shifts of 12 sites. It misses those by nearly a fifth of their range, so the shift isn't given as a value."]}, "run_times": {"this_property": ["r²SCAN single point with electric field gradients (24 atoms, 147 k-points): 48 s on 4 vCPUs (Intel Xeon).", "r²SCAN single point (24 atoms, 147 k-points): 8 s on 16 vCPUs (AMD EPYC).", "Together these used 5.3 vCPU-minutes."]}}